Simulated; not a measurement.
{"material": "amorphous Ge₀.₆Si₀.₄O₂ on InGaP₂", "family": "amorphous insulators on silicon, germanium and other cubic channels", "design": {"channel": "InGaP2", "host": "Ge", "guest": "Si", "share": 0.4, "nitrogen": 0}, "what": "one periodic stack of amorphous Ge₀.₆Si₀.₄O₂ and InGaP₂(001), with two interfaces", "formula": "Ga24In24Ge30O112P40Si20", "method": "A stack is periodic, with two abrupt interfaces on InGaP₂(001), and has no native oxide, interlayer, hydrogen or fixed charge. Both of the channel's faces end in Ga and In. The insulator has just enough extra anions to take the electrons of the faces' cut bonds. The channel is an unstrained, ordered cell of eight atoms, and not a random alloy. The insulator was melted and quenched between the faces by the learned potential PET-MAD, with every mass set to 25 u, under restraints that keep the channel whole, its back bonds free of anions, the anions apart and the film unpolarised. Then r²SCAN relaxed it for up to about eight steps at one k-point, with the channel's inner planes held, and lined up the two sides by the potentials at their atoms. The insulator's edges are medians over 6 cells of the glass alone, which PET-MAD quenched and r²SCAN relaxed. They are from PBE0 with 1/ε∞ of exact exchange, in one snapshot of PET-MAD's zero-point and 300 K vibrations. The channel's edges are HSE06's at r²SCAN's lattice, with the valence edge raised as spin–orbit coupling raises r²SCAN's. The code is our DFT code, but for the channel's lattice and spin–orbit shift and the glass's ε∞, which are VASP's.", "check_against_measurements": {"summary": "This method failed its check, against internal photoemission from one group on 12 channels and photoemission from seven groups on silicon. Between channels, a change in the insulator's conduction edge over the channel's valence edge was 0.68 eV off (root mean square), where 0.5 was allowed and predicting no change gives 0.70. A change of insulator was 0.69 eV off for electrons, against 0.64, and 0.87 for holes, against 0.92. Without silica, both were about twice as far off as predicting no change. Against internal photoemission, the conduction edges of insulators other than silica lay 0.5 eV too low on silicon, on average, and 0.5 eV too high on germanium. Barriers for holes were 0.7 eV too high on average, and Al₂O₃'s and HfO₂'s on silicon 0.9 to 2.3 eV too high. Nine of the alloy channels weren't compared, SiGe among them. The channel's gap, which the barrier for electrons subtracts, is unchecked, as are the density, the permittivity and the bonds.", "properties": {}}, "caveats": ["The potential feels no long-range field, and it sets where the ions near the interface end up, and so the interface's dipole. Melting eight pairs again in r²SCAN moved their mean barriers by up to 0.7 eV, and the standard errors leave that out.", "A stack has a gap if r²SCAN gives it over 0.3 eV at its one k-point. The others are averaged in, and the mean is unsound if they are the majority.", "By our own rule, a cell is partly crystallised if its cations' strongest Bragg peak is over half a perfect crystal's. Glassy ones have 0.15 to 0.4 of it, and some lie between.", "The hybrid's gaps of these glasses can miss those of real films by about 2 eV either way. Silica's is 9.9 eV against a measured 8.9 (Afanas'ev and Stesmans, 2000)."], "this_stack": {"electron_barrier_ev": 2.974, "hole_barrier_ev": 3.086, "r2scan_gap_at_one_k_point_ev": 0.061}, "mean_of_all_stacks": {"electron_barrier_ev": 2.115, "hole_barrier_ev": 3.945, "percent_with_a_gap": 50.0}, "partly_crystallised": false, "strongest_bragg_peak_of_the_cations": 0.19, "mean_atom_of_the_channel_faces": {"bonds_to_insulator_anions": 2.188, "bonds_to_insulator_cations": 0.125, "bonds_along_the_face": 0.0, "share_with_under_four_bonds": 0.0}, "largest_force_left_ev_angstrom": 0.078, "quench_ps": 14.1, "structure_from_learned_potential": {"lattice_angstrom": [[11.355, 0.0, 0.0], [0.0, 11.355, 0.0], [0.0, 0.0, 34.575]], "sites_fractional": [["Ga", 0.0008, 0.9868, 0.3959], ["In", 0.1983, 0.238, 0.4263], ["Ga", 0.0062, 0.5439, 0.4061], ["In", 0.2901, 0.7874, 0.4216], ["Ga", 0.4884, 0.0338, 0.4023], ["In", 0.7259, 0.2182, 0.4137], ["Ga", 0.5434, 0.525, 0.4103], ["In", 0.7533, 0.7683, 0.395], ["P", 0.1198, 0.3855, 0.3747], ["P", 0.3642, 0.153, 0.3673], ["P", 0.1388, 0.8647, 0.367], ["P", 0.3972, 0.6387, 0.3759], ["P", 0.6198, 0.371, 0.3713], ["P", 0.8855, 0.132, 0.3679], ["P", 0.5999, 0.887, 0.3653], ["P", 0.8874, 0.6339, 0.36], ["Ga", 0.005, 0.2586, 0.3297], ["In", 0.2573, 0.0072, 0.3274], ["Ga", 0.0116, 0.7568, 0.3255], ["In", 0.2591, 0.5044, 0.3322], ["Ga", 0.4971, 0.2535, 0.3286], ["In", 0.7512, 0.005, 0.3274], ["Ga", 0.4993, 0.7507, 0.3275], ["In", 0.748, 0.4942, 0.3278], ["P", 0.1144, 0.125, 0.2874], ["P", 0.3856, 0.375, 0.2874], ["P", 0.1144, 0.625, 0.2874], ["P", 0.3856, 0.875, 0.2874], ["P", 0.6144, 0.125, 0.2874], ["P", 0.8856, 0.375, 0.2874], ["P", 0.6144, 0.625, 0.2874], ["P", 0.8856, 0.875, 0.2874], ["Ga", 0.0, 0.0, 0.2463], ["In", 0.25, 0.25, 0.2463], ["Ga", 0.0, 0.5, 0.2463], ["In", 0.25, 0.75, 0.2463], ["Ga", 0.5, 0.0, 0.2463], ["In", 0.75, 0.25, 0.2463], ["Ga", 0.5, 0.5, 0.2463], ["In", 0.75, 0.75, 0.2463], ["P", 0.1144, 0.375, 0.2053], ["P", 0.3856, 0.125, 0.2053], ["P", 0.1144, 0.875, 0.2053], ["P", 0.3856, 0.625, 0.2053], ["P", 0.6144, 0.375, 0.2053], ["P", 0.8856, 0.125, 0.2053], ["P", 0.6144, 0.875, 0.2053], ["P", 0.8856, 0.625, 0.2053], ["Ga", 0.0, 0.25, 0.1642], ["In", 0.25, 0.0, 0.1642], ["Ga", 0.0, 0.75, 0.1642], ["In", 0.25, 0.5, 0.1642], ["Ga", 0.5, 0.25, 0.1642], ["In", 0.75, 0.0, 0.1642], ["Ga", 0.5, 0.75, 0.1642], ["In", 0.75, 0.5, 0.1642], ["P", 0.1144, 0.125, 0.1232], ["P", 0.3856, 0.375, 0.1232], ["P", 0.1144, 0.625, 0.1232], ["P", 0.3856, 0.875, 0.1232], ["P", 0.6144, 0.125, 0.1232], ["P", 0.8856, 0.375, 0.1232], ["P", 0.6144, 0.625, 0.1232], ["P", 0.8856, 0.875, 0.1232], ["Ga", 0.0085, 0.9942, 0.084], ["In", 0.2643, 0.2415, 0.0797], ["Ga", 0.9971, 0.5033, 0.0812], ["In", 0.2568, 0.7445, 0.0817], ["Ga", 0.5065, 0.9939, 0.0796], ["In", 0.7515, 0.2512, 0.0808], ["Ga", 0.5011, 0.4976, 0.0782], ["In", 0.7539, 0.7434, 0.0815], ["P", 0.1304, 0.3895, 0.0443], ["P", 0.4015, 0.1163, 0.0365], ["P", 0.1302, 0.8819, 0.0436], ["P", 0.3914, 0.6309, 0.0364], ["P", 0.6235, 0.3723, 0.0354], ["P", 0.8954, 0.1188, 0.0451], ["P", 0.6294, 0.8688, 0.0388], ["P", 0.8789, 0.6227, 0.0351], ["Ga", 0.0276, 0.2411, 0.0138], ["In", 0.2715, 0.9872, 0.9923], ["Ga", 0.0049, 0.7687, 0.0049], ["In", 0.2346, 0.5287, 0.9963], ["Ga", 0.5524, 0.2083, 0.995], ["In", 0.7744, 0.9938, 0.9994], ["Ga", 0.5167, 0.7589, 0.9912], ["In", 0.7195, 0.5211, 0.988], ["O", 0.9251, 0.4385, 0.4341], ["Si", 0.1766, 0.0336, 0.8366], ["O", 0.4011, 0.2422, 0.7963], ["Ge", 0.8473, 0.5029, 0.8898], ["O", 0.9025, 0.6772, 0.7138], ["O", 0.5762, 0.87, 0.8133], ["O", 0.6818, 0.901, 0.7449], ["O", 0.9368, 0.4634, 0.6886], ["O", 0.52, 0.4989, 0.5406], ["O", 0.745, 0.9417, 0.6264], ["O", 0.407, 0.8116, 0.8982], ["O", 0.6821, 0.4797, 0.7021], ["O", 0.7265, 0.784, 0.5733], ["O", 0.6635, 0.0808, 0.7946], ["Si", 0.6026, 0.96, 0.7777], ["O", 0.8346, 0.5796, 0.5563], ["Ge", 0.2728, 0.784, 0.8763], ["Ge", 0.4813, 0.3608, 0.5589], ["O", 0.277, 0.447, 0.7611], ["O", 0.6655, 0.1118, 0.9759], ["O", 0.9381, 0.3703, 0.5221], ["Ge", 0.3086, 0.754, 0.5136], ["O", 0.6478, 0.0018, 0.5561], ["O", 0.3807, 0.9546, 0.437], ["Si", 0.9694, 0.5581, 0.7232], ["O", 0.3185, 0.5271, 0.6882], ["Si", 0.5089, 0.1957, 0.9114], ["Si", 0.1652, 0.2709, 0.6618], ["O", 0.8052, 0.2464, 0.4658], ["O", 0.8607, 0.1367, 0.6018], ["Si", 0.2539, 0.8503, 0.6662], ["O", 0.2239, 0.9232, 0.8621], ["O", 0.8021, 0.3137, 0.6487], ["O", 0.5967, 0.7949, 0.9418], ["O", 0.8746, 0.1216, 0.7529], ["O", 0.4537, 0.0664, 0.9239], ["Si", 0.6484, 0.415, 0.7427], ["Si", 0.0966, 0.2014, 0.946], ["Si", 0.9341, 0.027, 0.7241], ["O", 0.2952, 0.1484, 0.7317], ["Ge", 0.2179, 0.3561, 0.5811], ["O", 0.737, 0.5554, 0.9242], ["O", 0.7609, 0.3266, 0.5734], ["O", 0.9952, 0.2865, 0.9638], ["Ge", 0.7585, 0.187, 0.7771], ["O", 0.1121, 0.3043, 0.475], ["Ge", 0.4973, 0.9155, 0.923], ["O", 0.8471, 0.7088, 0.469], ["O", 0.4827, 0.5545, 0.897], ["O", 0.6119, 0.9511, 0.8884], ["O", 0.2212, 0.7995, 0.4755], ["O", 0.4124, 0.685, 0.4833], ["O", 0.2327, 0.0225, 0.4978], ["O", 0.4182, 0.0729, 0.5795], ["O", 0.6819, 0.6186, 0.4262], ["O", 0.0895, 0.0638, 0.4346], ["O", 0.7048, 0.2835, 0.7418], ["Ge", 0.8014, 0.671, 0.5973], ["O", 0.6212, 0.0809, 0.4242], ["O", 0.1097, 0.2601, 0.5635], ["O", 0.3137, 0.6675, 0.8449], ["O", 0.6338, 0.6698, 0.4985], ["O", 0.1858, 0.3491, 0.6995], ["Si", 0.0409, 0.7961, 0.6208], ["O", 0.9294, 0.8928, 0.9747], ["O", 0.5055, 0.2763, 0.9501], ["O", 0.6309, 0.2059, 0.8871], ["O", 0.8474, 0.5554, 0.8428], ["Si", 0.2157, 0.6238, 0.5842], ["Ge", 0.9147, 0.9785, 0.8592], ["O", 0.123, 0.7325, 0.5877], ["O", 0.2523, 0.0274, 0.7968], ["O", 0.7886, 0.2689, 0.8191], ["Ge", 0.8146, 0.5673, 0.7936], ["Ge", 0.0327, 0.9419, 0.9368], ["O", 0.7576, 0.4884, 0.487], ["O", 0.2555, 0.9406, 0.7012], ["O", 0.1963, 0.1672, 0.8529], ["Ge", 0.5282, 0.0936, 0.5441], ["O", 0.4754, 0.009, 0.7616], ["Ge", 0.2684, 0.2795, 0.8785], ["Si", 0.3769, 0.6237, 0.6604], ["O", 0.8517, 0.106, 0.8777], ["O", 0.5021, 0.4766, 0.4581], ["O", 0.9793, 0.5403, 0.9122], ["Si", 0.9272, 0.3817, 0.6518], ["Ge", 0.3819, 0.5339, 0.8587], ["Ge", 0.5105, 0.5737, 0.4972], ["O", 0.567, 0.6057, 0.969], ["O", 0.4701, 0.0387, 0.5008], ["O", 0.0422, 0.0905, 0.9226], ["O", 0.1715, 0.9003, 0.9509], ["O", 0.9442, 0.4513, 0.6103], ["O", 0.6899, 0.4869, 0.7804], ["Ge", 0.3646, 0.1072, 0.7745], ["O", 0.0497, 0.6791, 0.4347], ["Ge", 0.4065, 0.3903, 0.7811], ["Si", 0.9632, 0.7782, 0.4531], ["O", 0.9605, 0.8849, 0.8967], ["Ge", 0.0862, 0.0085, 0.4832], ["O", 0.0096, 0.8743, 0.4844], ["O", 0.997, 0.93, 0.6107], ["Ge", 0.8677, 0.4343, 0.5676], ["Si", 0.355, 0.0506, 0.474], ["Si", 0.7359, 0.6205, 0.4715], ["Si", 0.6628, 0.9021, 0.5906], ["Ge", 0.659, 0.607, 0.6747], ["O", 0.6558, 0.7062, 0.871], ["Ge", 0.0557, 0.2506, 0.5172], ["O", 0.3437, 0.1777, 0.4543], ["O", 0.9234, 0.7173, 0.6235], ["O", 0.9044, 0.8655, 0.419], ["O", 0.69, 0.739, 0.6965], ["O", 0.154, 0.4953, 0.583], ["Ge", 0.8611, 0.3824, 0.4748], ["Si", 0.2001, 0.0682, 0.7094], ["Ge", 0.5225, 0.2691, 0.6472], ["O", 0.1133, 0.5618, 0.722], ["Si", 0.7627, 0.2368, 0.6113], ["O", 0.1218, 0.7973, 0.6593], ["Si", 0.2243, 0.4734, 0.7187], ["O", 0.4579, 0.4805, 0.818], ["O", 0.2674, 0.6327, 0.5406], ["O", 0.3309, 0.3443, 0.5474], ["O", 0.8062, 0.8941, 0.8369], ["O", 0.0038, 0.106, 0.5116], ["Ge", 0.6648, 0.8522, 0.8542], ["O", 0.3175, 0.6234, 0.6168], ["O", 0.5313, 0.8657, 0.6056], ["O", 0.7274, 0.5805, 0.6293], ["O", 0.2544, 0.3111, 0.6271], ["O", 0.5062, 0.4023, 0.7429], ["O", 0.3499, 0.7531, 0.6771], ["O", 0.0895, 0.6587, 0.9761], ["O", 0.423, 0.8863, 0.9719], ["O", 0.5547, 0.2431, 0.5361], ["O", 0.7838, 0.7126, 0.7812], ["O", 0.2874, 0.9129, 0.6248], ["O", 0.9066, 0.8915, 0.7319], ["Ge", 0.7921, 0.784, 0.7349], ["O", 0.0737, 0.0537, 0.7291], ["O", 0.5148, 0.6021, 0.6571], ["O", 0.0299, 0.2846, 0.6493], ["Ge", 0.5973, 0.6484, 0.9157], ["O", 0.1874, 0.1329, 0.6677], ["O", 0.9013, 0.0573, 0.6785], ["Ge", 0.8814, 0.0127, 0.6314], ["O", 0.1517, 0.1474, 0.9871], ["O", 0.8323, 0.351, 0.8926], ["Ge", 0.7696, 0.2305, 0.8683], ["O", 0.494, 0.3716, 0.6085], ["O", 0.2654, 0.4259, 0.8615], ["O", 0.0351, 0.0133, 0.8292], ["O", 0.3567, 0.8592, 0.5463], ["Ge", 0.3958, 0.923, 0.5907], ["O", 0.4165, 0.2501, 0.8803], ["O", 0.9303, 0.5079, 0.7656], ["O", 0.6329, 0.186, 0.619], ["O", 0.2287, 0.5191, 0.9378], ["O", 0.1431, 0.7232, 0.896], ["Ge", 0.1088, 0.6084, 0.9269], ["O", 0.1958, 0.2721, 0.9227]]}, "structure_after_r2scan": {"lattice_angstrom": [[11.355, 0.0, 0.0], [0.0, 11.355, 0.0], [0.0, 0.0, 34.575]], "sites_fractional": [["Ga", 0.9896, 0.9851, 0.3985], ["In", 0.159, 0.2429, 0.4352], ["Ga", 0.9999, 0.5407, 0.4098], ["In", 0.277, 0.7828, 0.4222], ["Ga", 0.4862, 0.0276, 0.406], ["In", 0.7186, 0.2117, 0.416], ["Ga", 0.5346, 0.5179, 0.4118], ["In", 0.7468, 0.7645, 0.398], ["P", 0.1143, 0.3789, 0.3762], ["P", 0.372, 0.1468, 0.367], ["P", 0.1304, 0.8653, 0.3689], ["P", 0.3917, 0.6364, 0.3771], ["P", 0.618, 0.368, 0.3725], ["P", 0.8789, 0.1307, 0.3687], ["P", 0.5969, 0.8847, 0.3668], ["P", 0.8826, 0.6296, 0.3627], ["Ga", 0.0015, 0.2547, 0.3298], ["In", 0.2527, 0.0051, 0.3286], ["Ga", 0.0071, 0.7533, 0.3267], ["In", 0.2566, 0.5014, 0.3332], ["Ga", 0.4987, 0.2538, 0.3284], ["In", 0.7479, 0.0015, 0.3277], ["Ga", 0.4964, 0.7481, 0.3282], ["In", 0.7452, 0.4914, 0.3282], ["P", 0.1144, 0.125, 0.2874], ["P", 0.3856, 0.375, 0.2874], ["P", 0.1144, 0.625, 0.2874], ["P", 0.3856, 0.875, 0.2874], ["P", 0.6144, 0.125, 0.2874], ["P", 0.8856, 0.375, 0.2874], ["P", 0.6144, 0.625, 0.2874], ["P", 0.8856, 0.875, 0.2874], ["Ga", 0.0, 0.0, 0.2463], ["In", 0.25, 0.25, 0.2463], ["Ga", 0.0, 0.5, 0.2463], ["In", 0.25, 0.75, 0.2463], ["Ga", 0.5, 0.0, 0.2463], ["In", 0.75, 0.25, 0.2463], ["Ga", 0.5, 0.5, 0.2463], ["In", 0.75, 0.75, 0.2463], ["P", 0.1144, 0.375, 0.2053], ["P", 0.3856, 0.125, 0.2053], ["P", 0.1144, 0.875, 0.2053], ["P", 0.3856, 0.625, 0.2053], ["P", 0.6144, 0.375, 0.2053], ["P", 0.8856, 0.125, 0.2053], ["P", 0.6144, 0.875, 0.2053], ["P", 0.8856, 0.625, 0.2053], ["Ga", 0.0, 0.25, 0.1642], ["In", 0.25, 0.0, 0.1642], ["Ga", 0.0, 0.75, 0.1642], ["In", 0.25, 0.5, 0.1642], ["Ga", 0.5, 0.25, 0.1642], ["In", 0.75, 0.0, 0.1642], ["Ga", 0.5, 0.75, 0.1642], ["In", 0.75, 0.5, 0.1642], ["P", 0.1144, 0.125, 0.1232], ["P", 0.3856, 0.375, 0.1232], ["P", 0.1144, 0.625, 0.1232], ["P", 0.3856, 0.875, 0.1232], ["P", 0.6144, 0.125, 0.1232], ["P", 0.8856, 0.375, 0.1232], ["P", 0.6144, 0.625, 0.1232], ["P", 0.8856, 0.875, 0.1232], ["Ga", 0.005, 0.9965, 0.0849], ["In", 0.2601, 0.2439, 0.0806], ["Ga", 0.9933, 0.5057, 0.0817], ["In", 0.2543, 0.7463, 0.0823], ["Ga", 0.5028, 0.9958, 0.0802], ["In", 0.7466, 0.2542, 0.0815], ["Ga", 0.4975, 0.4985, 0.0788], ["In", 0.7501, 0.7467, 0.0818], ["P", 0.1258, 0.3903, 0.0458], ["P", 0.3904, 0.1149, 0.0381], ["P", 0.1217, 0.8796, 0.0449], ["P", 0.3821, 0.6266, 0.0376], ["P", 0.6141, 0.3718, 0.0368], ["P", 0.8867, 0.1173, 0.0472], ["P", 0.6189, 0.8676, 0.0396], ["P", 0.8688, 0.6187, 0.0364], ["Ga", 0.0176, 0.2425, 0.0176], ["In", 0.256, 0.9876, 0.993], ["Ga", 0.993, 0.7646, 0.0073], ["In", 0.2238, 0.5278, 0.9964], ["Ga", 0.5364, 0.21, 0.9972], ["In", 0.7639, 0.9937, 0.0013], ["Ga", 0.5013, 0.7543, 0.9939], ["In", 0.7073, 0.5166, 0.9882], ["O", 0.9663, 0.4302, 0.4456], ["Si", 0.1437, 0.0263, 0.84], ["O", 0.3548, 0.2371, 0.8006], ["Ge", 0.8222, 0.4941, 0.8913], ["O", 0.866, 0.6724, 0.7181], ["O", 0.5415, 0.8625, 0.8158], ["O", 0.6376, 0.8888, 0.7461], ["O", 0.8925, 0.4567, 0.6925], ["O", 0.4964, 0.478, 0.5439], ["O", 0.7108, 0.9294, 0.6305], ["O", 0.3733, 0.8072, 0.9036], ["O", 0.6451, 0.4721, 0.7082], ["O", 0.6842, 0.7679, 0.5785], ["O", 0.6432, 0.0646, 0.7975], ["Si", 0.5682, 0.9525, 0.7804], ["O", 0.7994, 0.5652, 0.5613], ["Ge", 0.2416, 0.7797, 0.8802], ["Ge", 0.4492, 0.3463, 0.5649], ["O", 0.2388, 0.445, 0.7662], ["O", 0.6573, 0.1197, 0.9813], ["O", 0.9114, 0.3541, 0.5293], ["Ge", 0.2935, 0.7346, 0.5154], ["O", 0.609, 0.9847, 0.5605], ["O", 0.3672, 0.9504, 0.4372], ["Si", 0.9288, 0.55, 0.7266], ["O", 0.2727, 0.5062, 0.6911], ["Si", 0.4838, 0.1901, 0.9149], ["Si", 0.1215, 0.264, 0.6686], ["O", 0.8103, 0.2432, 0.4658], ["O", 0.8253, 0.1279, 0.6061], ["Si", 0.2145, 0.8341, 0.6671], ["O", 0.1901, 0.9196, 0.8675], ["O", 0.7588, 0.3016, 0.6534], ["O", 0.5723, 0.7883, 0.9436], ["O", 0.8499, 0.1188, 0.754], ["O", 0.436, 0.0612, 0.9315], ["Si", 0.6102, 0.4026, 0.7475], ["Si", 0.076, 0.1976, 0.9497], ["Si", 0.9016, 0.0134, 0.727], ["O", 0.2578, 0.1344, 0.7347], ["Ge", 0.1811, 0.347, 0.5879], ["O", 0.711, 0.5456, 0.9253], ["O", 0.7231, 0.3158, 0.578], ["O", 0.9803, 0.288, 0.9681], ["Ge", 0.7311, 0.1759, 0.7792], ["O", 0.1007, 0.2871, 0.4891], ["Ge", 0.4713, 0.9084, 0.926], ["O", 0.827, 0.7118, 0.4709], ["O", 0.4519, 0.5467, 0.9017], ["O", 0.5793, 0.9441, 0.8897], ["O", 0.2166, 0.7931, 0.477], ["O", 0.3903, 0.6508, 0.4872], ["O", 0.2142, 0.0154, 0.4994], ["O", 0.3778, 0.0537, 0.5813], ["O", 0.6663, 0.6189, 0.4282], ["O", 0.0619, 0.0653, 0.4398], ["O", 0.6661, 0.2709, 0.7459], ["Ge", 0.7615, 0.6561, 0.6018], ["O", 0.6113, 0.0807, 0.4312], ["O", 0.0775, 0.2399, 0.5743], ["O", 0.2828, 0.6606, 0.85], ["O", 0.618, 0.6487, 0.5025], ["O", 0.1378, 0.3335, 0.7087], ["Si", 0.9989, 0.7833, 0.6242], ["O", 0.9144, 0.8887, 0.9788], ["O", 0.4802, 0.2743, 0.953], ["O", 0.6068, 0.2041, 0.8915], ["O", 0.8179, 0.5524, 0.8452], ["Si", 0.1738, 0.61, 0.586], ["Ge", 0.8829, 0.968, 0.8621], ["O", 0.0796, 0.7154, 0.5923], ["O", 0.2225, 0.0164, 0.8013], ["O", 0.7632, 0.2556, 0.8214], ["Ge", 0.7735, 0.5576, 0.7965], ["Ge", 0.0113, 0.9381, 0.9391], ["O", 0.7593, 0.4846, 0.4844], ["O", 0.2309, 0.9317, 0.6997], ["O", 0.1607, 0.16, 0.8565], ["Ge", 0.4917, 0.0776, 0.5473], ["O", 0.4446, 0.0113, 0.7658], ["Ge", 0.2423, 0.2687, 0.8805], ["Si", 0.3317, 0.6022, 0.6631], ["O", 0.8193, 0.0937, 0.8819], ["O", 0.5019, 0.4572, 0.4592], ["O", 0.9479, 0.5372, 0.9171], ["Si", 0.8838, 0.3694, 0.657], ["Ge", 0.3517, 0.5269, 0.8629], ["Ge", 0.4978, 0.5488, 0.4997], ["O", 0.5509, 0.6, 0.9723], ["O", 0.4453, 0.0364, 0.5012], ["O", 0.0107, 0.0888, 0.9285], ["O", 0.151, 0.8988, 0.9532], ["O", 0.9078, 0.4363, 0.6156], ["O", 0.6518, 0.4687, 0.7867], ["Ge", 0.3276, 0.1015, 0.7777], ["O", 0.0363, 0.6777, 0.4381], ["Ge", 0.3677, 0.3848, 0.7851], ["Si", 0.9486, 0.7755, 0.4561], ["O", 0.9318, 0.8803, 0.9008], ["Ge", 0.0658, 0.0028, 0.4874], ["O", 0.9992, 0.8642, 0.4887], ["O", 0.9589, 0.9171, 0.6124], ["Ge", 0.8334, 0.4202, 0.5724], ["Si", 0.3322, 0.045, 0.4734], ["Si", 0.7211, 0.6161, 0.4731], ["Si", 0.6256, 0.8884, 0.5957], ["Ge", 0.6155, 0.5923, 0.6782], ["O", 0.6217, 0.6974, 0.873], ["Ge", 0.0267, 0.2314, 0.5277], ["O", 0.3146, 0.1701, 0.4521], ["O", 0.8803, 0.7065, 0.6289], ["O", 0.894, 0.8655, 0.4222], ["O", 0.6508, 0.7251, 0.699], ["O", 0.1109, 0.4822, 0.5824], ["Ge", 0.865, 0.3774, 0.4779], ["Si", 0.1671, 0.0533, 0.7108], ["Ge", 0.4802, 0.2439, 0.6507], ["O", 0.0723, 0.5527, 0.7263], ["Si", 0.7234, 0.2247, 0.6153], ["O", 0.078, 0.7909, 0.6632], ["Si", 0.1813, 0.4616, 0.7238], ["O", 0.4249, 0.4732, 0.8218], ["O", 0.2262, 0.6281, 0.5432], ["O", 0.2974, 0.3323, 0.5556], ["O", 0.7769, 0.879, 0.8408], ["O", 0.9807, 0.0867, 0.5194], ["Ge", 0.6323, 0.8431, 0.856], ["O", 0.2747, 0.5989, 0.6192], ["O", 0.4966, 0.8585, 0.6141], ["O", 0.6857, 0.5653, 0.6334], ["O", 0.2094, 0.3197, 0.636], ["O", 0.4681, 0.3898, 0.7473], ["O", 0.3015, 0.7308, 0.6798], ["O", 0.0753, 0.6519, 0.979], ["O", 0.4038, 0.8807, 0.9767], ["O", 0.5204, 0.2274, 0.5427], ["O", 0.7349, 0.7002, 0.7836], ["O", 0.2475, 0.8834, 0.6238], ["O", 0.8613, 0.8845, 0.7398], ["Ge", 0.75, 0.7728, 0.7377], ["O", 0.0435, 0.0267, 0.7314], ["O", 0.4705, 0.5835, 0.6623], ["O", 0.9848, 0.2706, 0.6576], ["Ge", 0.5705, 0.6392, 0.9181], ["O", 0.15, 0.1257, 0.6709], ["O", 0.8681, 0.0373, 0.6816], ["Ge", 0.8463, 0.0007, 0.6339], ["O", 0.1353, 0.144, 0.9906], ["O", 0.8131, 0.3415, 0.894], ["Ge", 0.7443, 0.2215, 0.8707], ["O", 0.4616, 0.3576, 0.6146], ["O", 0.2378, 0.4162, 0.8655], ["O", 0.0029, 0.0049, 0.8324], ["O", 0.3575, 0.8328, 0.5479], ["Ge", 0.3644, 0.9031, 0.593], ["O", 0.3889, 0.2318, 0.8827], ["O", 0.8886, 0.4989, 0.7688], ["O", 0.5961, 0.1684, 0.6231], ["O", 0.2047, 0.5113, 0.9384], ["O", 0.1121, 0.7202, 0.9003], ["Ge", 0.0827, 0.6001, 0.9293], ["O", 0.1789, 0.2608, 0.9262]]}, "definitions": "The barrier for holes is the channel's valence edge less the insulator's, and that for electrons is the insulator's conduction edge less the channel's. By our own rule, the glass's valence edge passes over one filled level for every 20 anions, which in oxides usually puts it 0.2 to 0.7 eV under the highest, and with nitrogen can put it further. Its conduction edge passes over up to as many empty levels that are spread over fewer than ten atoms.", "run_times": ["r²SCAN and HSE06 on the channel's crystal in our DFT code (8 atoms): 85 s on 16 vCPUs (Intel Xeon).", "melt, quench and vibrations of the glass with PET-MAD, 6 runs (114 atoms): 2,387 to 2,602 s each on 4 vCPUs (AMD EPYC).", "r²SCAN relaxation of the glass in our DFT code, 6 runs (114 atoms): 89 to 183 s each on 16 vCPUs (AMD EPYC).", "levels of the glass in our DFT code, once with HSE06 and twice with dielectric-dependent PBE0, 6 runs (114 atoms): 333 to 648 s each on 16 vCPUs (AMD EPYC, Intel Xeon).", "melt and quench of the insulator on the channel with PET-MAD, 10 runs (250 atoms): 552 to 1,402 s each on 16 vCPUs (AMD EPYC, Intel Xeon).", "r²SCAN relaxation of the stack in our DFT code, 10 runs (250 atoms): 183 to 665 s each on 16 vCPUs (AMD EPYC, Intel Xeon)."]}